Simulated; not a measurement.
{"formula": "TiFeP", "space_group": "Pnma", "property": "relaxed structure and formation energy", "method": {"name": "r²SCAN", "program": "dft", "known_error": "On magnetic metals in our tests, it missed measured formation enthalpies by 0.08 eV per atom and volumes by 2% on average. Its competing phases and elements may have used any of our builds. Put on one zero, their energies agreed within 0.13 meV per atom in nine of ten, but about one magnetic run in fifty ended in another state."}, "notes": ["A learned potential took the relaxation's first steps, and DFT finished it. No distortion of lower symmetry was looked for, except any that an order of spins or orbitals brings, so the crystal may be unstable against one.", "The hull is built from a list of measured and predicted phases of these elements, in the same method. Most of those were relaxed by a learned potential and then loosely by DFT, which in a few left the potential's cell as it was.", "In our tests the cohesive energies of 22 transition metals missed by 0.4 eV per atom on average, and a compound carries its elements' errors in proportion.", "The states at the Fermi level are averaged over about 0.1 eV.", "The formation energy is relative to ω-Ti (lower in r²SCAN than its usual form), ferromagnetic bcc Fe and black P (measured enthalpies usually start from red P or else from white P, which lies higher).", "r²SCAN puts the magnetic metals Cr, Fe and Co too low in energy beside many of their compounds, so one that has been made can seem unstable, most of all where that element is among its competing phases. In our tests, the formation energies of CoSb, Co₂P, Zr₂Co, HfCo₂, FeGe, FeSi and Cr₃Si lay about 0.1 to 0.2 eV per atom above measured ones, but those of Pt's alloys with Cr or Fe (CrPt₃, FePt, FePt₃ and Fe₃Pt) lay about as far below.", "r²SCAN can give a metal moments that are too large, or that the real one lacks, and can choose the wrong order."], "structure": {"cell": {"a": 6.115, "b": 3.433, "c": 7.19}, "sites": [["Ti", "4c", 0.0344, 0.25, 0.1691], ["Fe", "4c", 0.1356, 0.25, 0.5634], ["P", "4c", 0.2604, 0.25, 0.8688]], "relaxed_in": "r²SCAN", "before_relaxation": {"source": "a calculated one from the Materials Project", "space_group": "Pnma", "cell": {"a": 5.952, "b": 3.599, "c": 6.844}, "sites": [["Ti", "4c", 0.0225, 0.25, 0.1798], ["Fe", "4c", 0.147, 0.25, 0.5605], ["P", "4c", 0.2741, 0.25, 0.8772]]}}, "values": {"formation_energy_eV_per_atom": -0.986, "energy_above_hull_meV_per_atom": 16, "cohesive_energy_eV_per_atom": 5.23, "band_gap_eV": 0.0, "states_at_fermi_level_per_eV_per_atom": 0.58, "unenhanced_sommerfeld_coefficient_mJ_per_K2_per_mol_of_atoms": 1.36, "density_g_per_cm3": 5.93, "volume_Å3_per_atom": 12.58, "magnetic_order": "antiferromagnetic", "kind_of_order_is_decided_in_this_method": true, "net_moment_μB_per_formula_unit": 0.0, "dimensions_of_bonding": 3, "is_polar": false, "nearest_neighbours_Å": {"Fe–P": 2.3, "Ti–P": 2.5}, "neighbours": {"Ti": "5 P (2 at 2.50, 1 at 2.56 and 2 at 2.57 Å), 6 Fe at 2.76 to 2.96 Å and 4 Ti (2 at 3.01 and 2 at 3.27 Å)", "Fe": "4 P (2 at 2.30, 1 at 2.32 and 1 at 2.35 Å), 2 Fe at 2.55 Å and 6 Ti at 2.76 to 2.96 Å [FeP₄ tetrahedron, angles 96 to 119°]", "P": "4 Fe (2 at 2.30, 1 at 2.32 and 1 at 2.35 Å) and 5 Ti (2 at 2.50, 1 at 2.56 and 2 at 2.57 Å)"}, "lowest_mixture_of_other_formulas": [{"formula": "Ti3Fe5P4", "space_group": "Pm", "share_of_atoms": 0.571, "formation_energy_eV_per_atom": -0.805, "structure_is_from": "the Materials Project"}, {"formula": "Ti4Fe2P3", "space_group": "Amm2", "share_of_atoms": 0.429, "formation_energy_eV_per_atom": -1.04, "structure_is_from": "the Materials Project"}], "energy_above_that_mixture_meV_per_atom": -80}, "notes_on_the_results": {"notes": ["Through its 5 P, Ti shares edges with 6 Ti and 6 Fe, and corners with 8 Ti (Ti–P–Ti 137 to 139°) and 8 Fe. Through its 4 P, Fe shares edges with 6 Ti and 2 Fe, and corners with 8 Ti and 8 Fe (Fe–P–Fe 96 to 132°).", "The crystal lies 16 meV per atom above another structure of this formula, one from the Materials Project in space group P-62m. That structure has a formation energy of −1.001 eV per atom and 12.5 Å³ per atom, and is listed with 9 atoms in its primitive cell. On its own mesh of k-points, that structure's gap is zero in r²SCAN (a full calculation may find another magnetic order, and a gap that differs by about 1 eV). The Materials Project or the COD lists a sample in that space group."]}, "run_times": {"relaxation_and_ground_state": ["r²SCAN single point, 4 runs (12 atoms): from 12 s (60 k-points, spin-polarised) to 19 s (288 k-points, spin-polarised, light settings) on 4 vCPUs (AMD EPYC), summing to 57 s.", "r²SCAN single point, 27 runs (spin-polarised): from 7 s (12 atoms, 320 k-points, light settings) to 39 s (24 atoms, 189 k-points, light settings) on 16 vCPUs, summing to 8.4 min.", "r²SCAN relaxation, 7 runs (12 atoms): from 9 s (240 k-points, 6 steps) to 31 s (270 k-points, spin-polarised, 10 steps) on 16 vCPUs (AMD EPYC), summing to 2.3 min.", "r²SCAN single point, 4 runs (12 atoms, spin-polarised, light settings): from 21 s (320 k-points) to 2.0 min (280 k-points) on 16 vCPUs (AMD EPYC), summing to 5.0 min.", "r²SCAN relaxation, 2 runs (12 atoms, 240 k-points, spin-polarised, 7 steps): 6.7 to 7.7 min each on 16 vCPUs (AMD EPYC).", "r²SCAN single point with band energies (12 atoms, 588 k-points, bands at 411 k-points, spin-polarised): 34 s on 16 vCPUs (AMD EPYC).", "Together these used 8.2 vCPU-hours."]}}